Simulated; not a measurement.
{"formula": "Pr2ZrSe5", "space_group": "Pnma", "property": "refractive index and optical absorption", "method": {"name": "r²SCAN by independent particles, moved to HSE06's gap, without excitons, local fields, phonons or spin–orbit coupling", "program": "our DFT code", "known_error": "We have no test with 4f electrons held in the core, and in our tests on 54 other crystals with direct gaps over 1.2 eV, it missed the refractive index measured below the gap by 3% on average."}, "notes": ["The 4f electrons of Pr are held in the core, so every transition from or to them is missing, and the real crystal can absorb light below these onsets.", "The onsets share the error of HSE06's gap. In our tests on six semiconductors with 4f electrons in the core, HSE06's gap was narrower than the measured one, mostly an edge of absorption, by 0.35 eV on average and by up to 0.6.", "The remaining notes are on the crystal's structure and ground state.", "Pr is calculated as trivalent, with its 4f electrons held in the core, so their moment and levels are left out. Its PAW file is pslibrary's, regenerated with an added f projector that was set by agreement with VASP."], "caution": "Some of these results are doubtful; see the notes after them.", "values": {"refractive_index_at_long_wavelengths": 3.03, "electronic_permittivity": 9.17, "refractive_index_at_589_nm": 3.53, "refractive_index_at_589_nm_by_polarisation": {"along a": 3.47, "along b": 3.67, "along c": 3.44}, "birefringence_at_long_wavelengths": 0.104, "birefringence_at_589_nm": 0.228, "abbe_number": null, "onset_of_direct_absorption_at_1_per_μm_eV": 1.91, "onset_above_band_gap_eV": 0.53, "onset_of_direct_absorption_at_10_per_μm_eV": 2.51, "direct_absorption_at_589_nm_per_μm": 2.3, "efficiency_of_an_ideal_solar_cell_0.5_μm_thick_by_direct_absorption_percent": 18.4}, "structure": {"cell": {"a": 12.275, "b": 8.377, "c": 7.776}, "sites": [["Pr", "8d", 0.1771, 0.0024, 0.0338], ["Zr", "4c", 0.4926, 0.25, 0.077], ["Se", "4c", 0.2062, 0.25, 0.321], ["Se", "4c", 0.3176, 0.25, 0.8412], ["Se", "4c", 0.4953, 0.25, 0.4441], ["Se", "8d", 0.0859, 0.0364, 0.6647]], "relaxed_in": "r²SCAN", "starting_structure": "a calculated one from the Materials Project"}, "ground_state": {"method": "r²SCAN", "program": "our DFT code", "energy_above_hull_meV_per_atom": 0, "magnetic_order_without_4f_moments": "none"}, "notes_on_the_results": {"notes": ["Every transition is moved up by 0.34 eV, which makes the least direct gap 1.38 eV, as in HSE06. That is also its band gap.", "The transition across r²SCAN's least direct gap, at Γ, is weak: its Kane energy 2|p|²/m is 0.06 eV, as a mean over polarisations (0.00 along a, 0.00 along b and 0.18 along c). The first transition at that point whose mean Kane energy is 1 eV or more lies 1.10 eV higher.", "Direct absorption that is under 1 per μm, but can still matter in a thick piece, begins at the least direct gap of 1.38 eV.", "Some polarisation reaches 1 per μm at 1.83 eV, and at 2.10 eV all of them do, a spread of 0.27 eV. By axis, it is first reached at 2.10 eV along a, 1.83 eV along b and 1.94 eV along c.", "Up to 8 eV, the mean ε₂, smoothed by 0.1 eV, has a peak of 14 at 4.7 eV.", "Light of 589 nm lies above the direct gap, so the index there is the real part of a complex one, which we haven't tested and which can change fast with the wavelength. The mean index rises by 0.4112 from 656 to 486 nm, for an Abbe number of 6.2, which doesn't count, since the crystal absorbs at or near those wavelengths.", "Sunlight (AM1.5G) offers 33.7 mA/cm² above the band gap of 1.38 eV, of which a film 500 nm thick on a mirror, with no reflection at its front, absorbs 18.7. With only the radiative loss of a perfect absorber with that gap, a film's efficiency would be 18.4%.", "The remaining notes are on the crystal's structure and ground state.", "At its size, the gap in r²SCAN is typically 20 to 40% too narrow, by our tests, and can be under half the real one."]}, "run_times": {"this_property": ["Our DFT code, HSE06 single point with band energies (32 atoms, 12 k-points, bands at 2 k-points): 5.6 min on 32 vCPUs (AMD EPYC).", "Our DFT code, r²SCAN single point with independent-particle optics (32 atoms, 24 k-points, 12-point k-mesh for the optics, 433 bands, k·p interpolation between the k-points): 6.0 min on 4 vCPUs (AMD EPYC).", "Our DFT code, r²SCAN single point with independent-particle optics (32 atoms, 24 k-points, 1 k-point for the optics, 108 empty bands): 2.5 min on 4 vCPUs (AMD EPYC).", "Together these used 3.5 vCPU-hours."]}}